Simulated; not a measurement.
{"formula": "MgZn4Se5", "space_group": "P3m1", "property": "surface energy and band edges", "of": {"face": "(1 1 -2 0)", "termination": "MgZn4Se5, with MgZn4Se5 at 2.02 Å beneath it as cut"}, "method": {"name": "r²SCAN on a slab", "program": "dft", "known_error": "In our r²SCAN tests on ten faces, ionisation energies were 0.8 eV too low on average and up to 1.7 (MgO and ZnO), and seven faces' affinities 0.4 eV off on average and up to 1.2; the surface energy is untested."}, "notes": ["The cut breaks 6.9 Zn–Se (2.47 Å) and 1.7 Mg–Se (2.52 Å) bonds per nm², for the two new faces together.", "The slab is bare and stoichiometric. A learned potential (PET-OMat) chose its cut and starting positions, from which r²SCAN relaxed it, with its middle held. A reconstruction may have been missed.", "The remaining notes are on the crystal's structure and ground state.", "The gap in r²SCAN is typically 20 to 30% too narrow, by our tests."], "structure": {"cell": {"a": 4.038, "c": 33.209}, "sites": [["Mg", "1a", 0, 0, 0], ["Mg", "1a", 0, 0, 0.2048], ["Zn", "1a", 0, 0, 0.4056], ["Zn", "1a", 0, 0, 0.6024], ["Zn", "1a", 0, 0, 0.7992], ["Zn", "1b", "1/3", "2/3", 0.1023], ["Zn", "1b", "1/3", "2/3", 0.3073], ["Zn", "1b", "1/3", "2/3", 0.504], ["Zn", "1b", "1/3", "2/3", 0.7008], ["Zn", "1b", "1/3", "2/3", 0.8974], ["Se", "1a", 0, 0, 0.127], ["Se", "1a", 0, 0, 0.3315], ["Se", "1a", 0, 0, 0.5283], ["Se", "1a", 0, 0, 0.7251], ["Se", "1a", 0, 0, 0.9222], ["Se", "1b", "1/3", "2/3", 0.0285], ["Se", "1b", "1/3", "2/3", 0.2334], ["Se", "1b", "1/3", "2/3", 0.4299], ["Se", "1b", "1/3", "2/3", 0.6267], ["Se", "1b", "1/3", "2/3", 0.8234]], "relaxed_in": "r²SCAN", "starting_structure": "a calculated one from the Alexandria database", "slab": {"atoms": 180, "thickness_A": 18.2, "surface_cell": {"a": 6.99, "b": 33.21, "gamma": 90.0}}}, "values": {"surface_energy_J_per_m2": 0.38, "ionisation_energy_eV": 5.92, "electron_affinity_eV": 3.93, "gap_at_face_eV": 1.99, "tensile_surface_stress_averaged_over_directions_N_per_m": 0.3, "outer_atoms_move_out_from_slab_middle_A": {"Mg": -0.19, "Zn": {"least": -0.57, "greatest": -0.43}, "Se": {"least": 0.06, "greatest": 0.38}}}, "ground_state": {"method": "r²SCAN", "program": "dft", "energy_above_hull_meV_per_atom": 14, "magnetic_order": "none"}, "notes_on_the_results": {"notes": ["A calculation of the band edges in HSE06 failed."]}, "run_times": {"this_property": ["The learned potential PET-OMat, first guess at the structure, which DFT may not use (20 atoms): 9 s on 4 vCPUs (AMD EPYC).", "The learned potential PET-OMat, screening and relaxations of candidate slabs, 4 runs (at most 128 atoms): from 51 s (1 face) to 6.1 min (15 faces) on 16 vCPUs (AMD EPYC), summing to 15 min.", "r²SCAN relaxation in a fixed cell, 4 runs (cell with vacuum): from 2.8 min (60 atoms, 4 k-points, 3 steps) to 4.2 h (180 atoms, 3 k-points, 5 steps) on 16 vCPUs, summing to 4.9 h.", "r²SCAN single point, 11 runs: from 35 s (40 atoms, 21 k-points) to 26 min (180 atoms, 3 k-points, cell with vacuum) on 16 vCPUs, summing to 1.9 h.", "r²SCAN single point, 2 runs (20 atoms): 52 s (36 k-points) and 69 s (35 k-points) on 4 vCPUs (AMD EPYC).", "r²SCAN single point, 6 runs (200 atoms, cell with vacuum): from 24 min (3 k-points) to 2.5 h (14 k-points) on 32 vCPUs, summing to 7.3 h.", "r²SCAN single point with band energies (180 atoms, 3 k-points, bands at 11 k-points, cell with vacuum): 33 min on 32 vCPUs (AMD EPYC).", "r²SCAN single point with band energies, 2 runs (20 atoms, bands at 1 k-point): 23 s (25 k-points) and 28 s (36 k-points) on 4 vCPUs (AMD EPYC).", "r²SCAN single point with band energies (100 atoms, 5 k-points, bands at 15 k-points, cell with vacuum): 30 min on 16 vCPUs (Intel Xeon).", "HSE06 single point, 2 runs: 3.9 min (20 atoms, 36 k-points) and 51 min (60 atoms, 3 k-points, cell with vacuum) on 16 vCPUs.", "HSE06 single point, out of memory (120 atoms, 2 k-points, cell with vacuum): 13 s on 16 vCPUs (AMD EPYC).", "Together these used 385 vCPU-hours.", "These runs were for 5 cuts of its faces together."]}}